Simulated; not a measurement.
{"formula": "GeTe", "space_group": "R3m", "property": "point defect", "of": {"defect": "interstitial Zn"}, "method": {"name": "r²SCAN+rVV10 supercell at one k-point, searched from several starting structures in PBEsol, corrected for its size, and set against HSE06's band edges, with the energies of the states that are stable or nearly so from a larger supercell of 100 atoms", "program": "VASP 6.6.1, with our DFT code for the band edges and the permittivity, and pydefect 0.10.1 for the correction", "known_error": "This sort of defect wasn't checked systematically, but donors' levels deeper than 0.1 eV were 0.4 eV from measured ones on average, and anion vacancies' 0.6 eV; formation energies were 0.5 eV off for Schottky and Frenkel pairs, nearly all in halides, and a like calculation of neutral oxygen vacancies was 0.8 eV off; those tests had no larger supercell. This method failed a later check on impurities in Ge, which was that check's only host with a gap under 1 eV. It missed 7 of 21 measured levels, and we allowed at most a fifth. With each missed one put at a band edge, it was off by 24% of the gap on average, and a guess of mid-gap by 23%. That leaves out 9 more, which it hadn't settled or hadn't been run for."}, "notes": ["Charges from +2 to 0 were calculated, in a supercell of 50 atoms whose images lie 10.8 Å apart. There, at one mean-value k-point, away from Γ, VASP relaxed seven defect structures with PBEsol, and then, with r²SCAN+rVV10, the best at each charge that the defect held. A relaxation stops, often at its first step in the second functional, once it is predicted to gain under 4 meV more in the first or 8 meV in the second, and that gain is counted. One that runs out of steps may have up to 50 meV left. The size correction (after Kumagai and Oba) uses a static permittivity of 39 to 104 by axis.", "Each charge's spin was chosen at a k-point that splits degenerate levels, and in PBEsol unless another came close there, so a higher one may be the true one. Only its likeliest places were calculated, so a lower one may have been missed. Only the nearest neighbours are listed, so longer bonds may be left out.", "The remaining notes are on the crystal's structure and ground state.", "A real form can lie above another if it is made at high pressure or temperature. DFT can also misrank two forms, as r²SCAN puts rutile above anatase, and hcp Co above bcc.", "Without spin–orbit coupling, a narrow gap in r²SCAN+rVV10 of a compound of Sb, Te, Hg or Tl can be too wide as well as too narrow."], "caution": "Some of these results are doubtful; see the notes after them.", "values": {"host_band_gap_eV": 0.73, "stable_charges": null, "transition_levels": [{"charges": "+2/+1", "above_valence_band_eV": null, "below_conduction_band_eV": null}], "formation_energy_with_fermi_level_at_valence_band_top_eV": {"+2": 1.88, "+1": null}, "formation_energy_with_fermi_level_in_mid_gap_eV": 2.61, "growth_for_these_energies": {"favours_the_defect": "most", "chemical_potentials_from_elements_at_0_K_eV": {"Zn": -0.98}, "in_equilibrium_with": ["elemental Ge", "solid ZnTe from the Materials Project"]}, "unpaired_electrons": {"+2": 0, "+1": 1}}, "structure": {"cell": {"a": 4.172, "c": 10.81}, "sites": [["Ge", "3a", 0, 0, 0], ["Te", "3a", 0, 0, 0.4677]], "relaxed_in": "r²SCAN+rVV10", "starting_structure": "a calculated one from the Materials Project"}, "ground_state": {"method": "r²SCAN+rVV10", "program": "our DFT code", "energy_above_hull_meV_per_atom": 24, "magnetic_order": "none"}, "notes_on_the_results": {"notes": ["Aligned by the mean electrostatic potential, HSE06's valence-band top lies 0.09 eV below r²SCAN+rVV10's, and its conduction-band bottom 0.12 eV above r²SCAN+rVV10's, whose gap is 0.52 eV with the supercell's settings. These values leave out spin–orbit coupling, which narrows the ground state's gap by 0.08 eV. Unless it is said below, a deep level stays put while those edges move, so its depth changes by that edge's shift.", "With r²SCAN+rVV10, VASP also relaxed the states that are stable or nearly so in a larger supercell, of 100 atoms whose images lie 14.0 Å apart, and corrected them likewise. That changed their energies by −0.01 eV at +2, +0.07 eV at +1 and +0.07 eV at 0. The results include those changes, while the structures, the relaxation that follows a capture and any other state's energy are the first cell's. Counting from the valence-band top, the first cell alone gave (+2/0) at 0.43 eV. Not all of that is settled.", "At a charge of +2, it has 4 Te at 2.69 to 2.77 Å and 4 Ge at 2.80 to 2.88 Å. At a charge of 0, it has 4 Ge at 2.60 to 3.03 Å and 4 Te at 2.80 to 2.86 Å.", "From its element at 0 K, whatever else that would form, it costs 0.98 eV less.", "The following capture's numbers are only for information, and aren't settled, since the energy of one of its two charges isn't. At a charge of +1 the defect can capture an electron from the conduction-band bottom, which frees 0.47 eV. The atoms then move, by 4.1 amu^½ Å in mass-weighted distance, and give 0.19 eV to phonons, so the emission peaks at 0.28 eV. Of that relaxation, 0.02 eV is the correction for the cell's size, mostly for the ions' polarisation beyond it. The motion and its forces are only those within the cell. By the forces that set off that motion, the phonons' mean energy is 11 meV, and so the Huang–Rhys factor is 17. That makes the band 0.11 eV wide at half its height in the cold, and 0.23 eV at 300 K. The two states' parabolas cross 0.11 eV up, which is the classical barrier to capture without light. Any error in HSE06's gap passes into these energies. This capture is at the level (+1/0), 0.26 eV above the valence-band top and 0.47 eV below the conduction-band bottom. That isn't among the levels above, since the state at a charge of +1 misses being stable by 0.21 eV where it comes nearest. In that state, with one unpaired electron, it has 4 Te at 2.73 to 2.78 Å and 4 Ge at 2.74 to 2.99 Å.", "No run was made at a negative charge, since the search stops where PBEsol shows no level of the defect's own for more electrons, so such a state isn't ruled out.", "The charge +1 misses being stable by 0.21 eV. But its electron is taken to move with the conduction-band bottom from r²SCAN to HSE06, which adds 0.12 eV, while those at 0 aren't, in much the same structure. So it may be stable, and its energy and levels aren't settled. Whether a charge more negative than +1 is stable isn't known, since that turns on an energy that this method can't give.", "These numbers aren't settled, and are only for information. The charges that came out stable are +2 and 0. With the Fermi level at the valence-band top, the formation energy came out at 2.57 eV at a charge of +1 and 2.83 eV at 0. Counted from the valence-band top, the runs put the level (+2/0) at 0.47 eV.", "The functionals HSE06 and DD-RSH-CAM agree that this defect can turn positive (a donor level), and that it is stable at a charge of +2 and 0. A level counts here however deep it is, and needn't dope the crystal. Further charges may be stable in each. The defect has no settled list of charges in r²SCAN+rVV10. The one level that can be compared is (+2/0): HSE06 and DD-RSH-CAM put it 82% and 86% of the way up their gaps, and differ by 4% of the gap. Levels that aren't settled in r²SCAN+rVV10 are left out of this comparison, and the functionals may differ more on those. These results aren't independent: each hybrid starts from r²SCAN+rVV10's structures and spins and tries no other charge, and r²SCAN+rVV10 takes HSE06's band edges.", "Across a series of dopants between the atoms in this crystal, r²SCAN+rVV10 and HSE06 agree on the trend of the levels that both give as values. Among 9 dopants, 19 pairs of those levels have the same charges and lie at least 5% of the gap apart in some functional, and both put 19 of these pairs in the same order. That leaves out any level that one of them doesn't settle, on which they may agree less. On whether a dopant can turn positive, negative, both or neither anywhere in the gap, they agree for 14 of the 17 whose stable charges both give. DD-RSH-CAM has too few of those levels to be compared.", "The remaining notes are on the crystal's structure and ground state.", "The crystal lies 24 meV per atom above another structure of this formula, one from Alexandria in space group R-3m, whose strongest bonds, judged by their lengths, form layers."]}, "run_times": {"this_property": ["Our DFT code, r²SCAN single point, 2 runs (2 atoms): 4 s (9×9×9 k-mesh) and 7 s (196 k-points) on 4 vCPUs (Intel Xeon).", "Our DFT code, r²SCAN single point with band energies, 4 runs (2 atoms): from 4 s (432 k-points, bands at 45 k-points) to 12 s (432 k-points, bands at 249 k-points) on 4 vCPUs, summing to 24 s.", "Our DFT code, HSE06 single point with band energies (2 atoms, 7×7×7 k-mesh, bands at 8 k-points): 24 s on 16 vCPUs (AMD EPYC).", "Our DFT code, r²SCAN DFPT Γ-point phonons, permittivity and Born charges with their ground state (2 atoms, 9×9×9 k-mesh, 18×18×18 k-mesh for the density and further k-points of its own for the field's response): 2.0 min on 4 vCPUs (AMD EPYC).", "pydefect, finite-size charge corrections, 10 runs: 2 to 3 s each on 4 vCPUs, summing to 26 s.", "Its runs, timed or not, include those on the perfect crystal, and any on an element, but not those behind its hull of competing phases."]}}